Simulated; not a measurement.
{"material": "amorphous Sc₀.₇Y₀.₃O₁.₅ on 4H-SiC", "family": "amorphous insulators on GaN and silicon carbide", "design": {"channel": "4H-SiC", "host": "Sc", "guest": "Y", "share": 0.3, "nitrogen": 0}, "what": "one periodic stack of partly crystallised Sc₀.₇Y₀.₃O₁.₅ and 4H-SiC(0001), with two interfaces", "formula": "Sc28Y12C120H24O72Si120", "method": "Quenched from the melt with the learned potential PET-MAD, and partly relaxed in r²SCAN with the channel's inner planes held. The barriers use this stack's line-up, HSE06 edges for the channel, and dielectric-dependent PBE0 edges for the vibrating glass. The channel is two mirrored halves, whose backs are capped with hydrogen and face each other across a gap.", "check_against_measurements": {"summary": "Barriers for holes were compared with 18 photoemission values from three groups, mostly of simple oxides on GaN. A change of insulator within one group's values was 0.63 eV off, against 1.03 eV for predicting no change, but among the metal oxides alone it was hardly better than predicting no change. Barriers for electrons failed the same check (1.6 eV off, no better than no change), and oxynitrides, the interface's own dipole and the other properties are unchecked.", "properties": {"barrier for holes": {"bar": "missed, with an error in a change of 0.63 eV, where 0.5 was allowed and predicting no change gives 1.03", "least_change_taken_as_resolved": "0.65 eV"}}, "failed": {"barrier for electrons": "an error in a change of 1.63 eV, against a bar of 0.50 and 1.60 for predicting no change"}}, "known_limit": "Against 12 measured cases on GaN and SiC, ten of this method's conduction edges were within about 0.8 eV, as often high as low. MgO's was about 3 eV too low, and that of an oxide of Al and Ti 1.5 eV too high. So a change in the barrier for electrons between insulators was no better than predicting none.", "caveats": ["By our own rule, a cell is partly crystallised if its cations' strongest Bragg peak is over half a perfect crystal's. Glassy ones have 0.15 to 0.4 of it, and some lie between.", "The hybrid's gaps of these glasses can miss those of real films by about 2 eV either way. Silica's is 9.9 eV against a measured 8.9 (Afanas'ev and Stesmans, 2000), and MgO's barriers on GaN are 2.3 eV for holes and 0.1 for electrons, against a measured 1.2 and 2.8 (Supardan and colleagues, 2019)."], "quench_ps": 13.8, "partly_crystallised": true, "strongest_bragg_peak_of_the_cations": 0.512, "barriers_ev": {"electrons": 1.131, "holes": 1.556}, "r2scan_gap_at_one_k_point_ev": 0.489, "largest_force_left_ev_angstrom": 0.104, "structure_from_learned_potential": {"lattice_angstrom": [[9.228, 5.328, 0.0], [-9.228, 5.328, 0.0], [0.0, 0.0, 46.431]], "sites_fractional": [["Si", 0.0002, 0.4978, 0.5913], ["Si", 0.1627, 0.8311, 0.5911], ["Si", 0.0022, 0.0009, 0.5902], ["Si", 0.1678, 0.3327, 0.5908], ["Si", 0.3316, 0.6658, 0.5903], ["Si", 0.334, 0.164, 0.5915], ["Si", 0.5005, 0.4975, 0.5902], ["Si", 0.6664, 0.8306, 0.5906], ["Si", 0.4975, 0.9957, 0.5913], ["Si", 0.6663, 0.3308, 0.5907], ["Si", 0.8303, 0.6605, 0.5906], ["Si", 0.8354, 0.1654, 0.5905], ["C", 0.1652, 0.6653, 0.5772], ["C", 0.3322, 0.9966, 0.5773], ["C", 0.1688, 0.1663, 0.5769], ["C", 0.3341, 0.5, 0.5773], ["C", 0.5, 0.8318, 0.5771], ["C", 0.5006, 0.3313, 0.5771], ["C", 0.6664, 0.665, 0.5768], ["C", 0.8331, 0.9982, 0.5771], ["C", 0.6659, 0.1635, 0.5778], ["C", 0.8327, 0.4965, 0.577], ["C", 0.9969, 0.8307, 0.5774], ["C", 0.0002, 0.3318, 0.5769], ["Si", 0.1663, 0.6664, 0.5364], ["Si", 0.333, 0.9993, 0.5365], ["Si", 0.1672, 0.1666, 0.5363], ["Si", 0.3334, 0.5, 0.5363], ["Si", 0.4998, 0.8332, 0.5362], ["Si", 0.5001, 0.3329, 0.5363], ["Si", 0.6666, 0.6665, 0.5361], ["Si", 0.8333, 0.9998, 0.5362], ["Si", 0.6664, 0.1662, 0.5364], ["Si", 0.8331, 0.4993, 0.5362], ["Si", 0.9994, 0.8329, 0.5363], ["Si", 0.9999, 0.333, 0.5363], ["C", 0.1667, 0.5, 0.5225], ["C", 0.3333, 0.8333, 0.5225], ["C", 0.1667, 1.0, 0.5225], ["C", 0.3333, 0.3333, 0.5225], ["C", 0.5, 0.6667, 0.5225], ["C", 0.5, 0.1667, 0.5225], ["C", 0.6667, 0.5, 0.5225], ["C", 0.8333, 0.8333, 0.5225], ["C", 0.6667, 1.0, 0.5225], ["C", 0.8333, 0.3333, 0.5225], ["C", 0.0, 0.6667, 0.5225], ["C", 0.0, 0.1667, 0.5225], ["Si", 0.1667, 0.5, 0.4818], ["Si", 0.3333, 0.8333, 0.4818], ["Si", 0.1667, 1.0, 0.4818], ["Si", 0.3333, 0.3333, 0.4818], ["Si", 0.5, 0.6667, 0.4818], ["Si", 0.5, 0.1667, 0.4818], ["Si", 0.6667, 0.5, 0.4818], ["Si", 0.8333, 0.8333, 0.4818], ["Si", 0.6667, 1.0, 0.4818], ["Si", 0.8333, 0.3333, 0.4818], ["Si", 0.0, 0.6667, 0.4818], ["Si", 0.0, 0.1667, 0.4818], ["C", 0.1667, 0.6667, 0.4682], ["C", 0.3333, 0.0, 0.4682], ["C", 0.1667, 0.1667, 0.4682], ["C", 0.3333, 0.5, 0.4682], ["C", 0.5, 0.8333, 0.4682], ["C", 0.5, 0.3333, 0.4682], ["C", 0.6667, 0.6667, 0.4682], ["C", 0.8333, 0.0, 0.4682], ["C", 0.6667, 0.1667, 0.4682], ["C", 0.8333, 0.5, 0.4682], ["C", 0.0, 0.8333, 0.4682], ["C", 0.0, 0.3333, 0.4682], ["Si", 0.1667, 0.6667, 0.4275], ["Si", 0.3333, 0.0, 0.4275], ["Si", 0.1667, 0.1667, 0.4275], ["Si", 0.3333, 0.5, 0.4275], ["Si", 0.5, 0.8333, 0.4275], ["Si", 0.5, 0.3333, 0.4275], ["Si", 0.6667, 0.6667, 0.4275], ["Si", 0.8333, 0.0, 0.4275], ["Si", 0.6667, 0.1667, 0.4275], ["Si", 0.8333, 0.5, 0.4275], ["Si", 0.0, 0.8333, 0.4275], ["Si", 0.0, 0.3333, 0.4275], ["C", 1.0, 0.5, 0.4141], ["C", 0.1667, 0.8333, 0.4141], ["C", 0.0, 0.0, 0.4141], ["C", 0.1667, 0.3333, 0.4141], ["C", 0.3333, 0.6667, 0.4141], ["C", 0.3333, 0.1667, 0.4141], ["C", 0.5, 0.5, 0.4141], ["C", 0.6667, 0.8333, 0.4141], ["C", 0.5, 1.0, 0.4141], ["C", 0.6667, 0.3333, 0.4141], ["C", 0.8333, 0.6667, 0.4141], ["C", 0.8333, 0.1667, 0.4141], ["Si", 1.0, 0.5, 0.3733], ["Si", 0.1667, 0.8333, 0.3733], ["Si", 0.0, 0.0, 0.3733], ["Si", 0.1667, 0.3333, 0.3733], ["Si", 0.3333, 0.6667, 0.3733], ["Si", 0.3333, 0.1667, 0.3733], ["Si", 0.5, 0.5, 0.3733], ["Si", 0.6667, 0.8333, 0.3733], ["Si", 0.5, 1.0, 0.3733], ["Si", 0.6667, 0.3333, 0.3733], ["Si", 0.8333, 0.6667, 0.3733], ["Si", 0.8333, 0.1667, 0.3733], ["C", 0.1667, 0.6667, 0.3597], ["C", 0.3333, 0.0, 0.3597], ["C", 0.1667, 0.1667, 0.3597], ["C", 0.3333, 0.5, 0.3597], ["C", 0.5, 0.8333, 0.3597], ["C", 0.5, 0.3333, 0.3597], ["C", 0.6667, 0.6667, 0.3597], ["C", 0.8333, 0.0, 0.3597], ["C", 0.6667, 0.1667, 0.3597], ["C", 0.8333, 0.5, 0.3597], ["C", 0.0, 0.8333, 0.3597], ["C", 0.0, 0.3333, 0.3597], ["H", 0.1667, 0.6667, 0.3367], ["H", 0.3333, 0.0, 0.3367], ["H", 0.1667, 0.1667, 0.3367], ["H", 0.3333, 0.5, 0.3367], ["H", 0.5, 0.8333, 0.3367], ["H", 0.5, 0.3333, 0.3367], ["H", 0.6667, 0.6667, 0.3367], ["H", 0.8333, 0.0, 0.3367], ["H", 0.6667, 0.1667, 0.3367], ["H", 0.8333, 0.5, 0.3367], ["H", 0.0, 0.8333, 0.3367], ["H", 0.0, 0.3333, 0.3367], ["Si", 0.9998, 0.5036, 1.0], ["Si", 0.1691, 0.8362, 0.0007], ["Si", 0.0013, 0.0038, 0.9994], ["Si", 0.1677, 0.3379, 0.0004], ["Si", 0.3328, 0.6698, 0.9982], ["Si", 0.3356, 0.1733, 0.9997], ["Si", 0.5005, 0.5039, 0.9999], ["Si", 0.6729, 0.8386, 0.9998], ["Si", 0.503, 0.0041, 0.0077], ["Si", 0.6641, 0.3363, 0.9989], ["Si", 0.8372, 0.6712, 0.0], ["Si", 0.8367, 0.1699, 0.9993], ["C", 0.1679, 0.669, 0.0135], ["C", 0.3355, 0.0047, 0.0135], ["C", 0.1679, 0.1703, 0.0133], ["C", 0.3337, 0.5045, 0.0132], ["C", 0.5017, 0.8351, 0.0128], ["C", 0.5002, 0.3371, 0.0138], ["C", 0.6689, 0.6701, 0.0133], ["C", 0.8357, 0.0044, 0.0137], ["C", 0.6702, 0.1711, 0.0134], ["C", 0.8328, 0.5017, 0.0131], ["C", 0.0031, 0.838, 0.0136], ["C", 0.0006, 0.3369, 0.0133], ["Si", 0.1665, 0.6663, 0.0541], ["Si", 0.3331, 0.0009, 0.055], ["Si", 0.1668, 0.1676, 0.0541], ["Si", 0.333, 0.5006, 0.054], ["Si", 0.5001, 0.8326, 0.0547], ["Si", 0.5, 0.3346, 0.0542], ["Si", 0.6674, 0.6671, 0.054], ["Si", 0.8343, 0.0008, 0.0542], ["Si", 0.6681, 0.1681, 0.0549], ["Si", 0.8331, 0.5005, 0.054], ["Si", 0.0001, 0.8339, 0.0542], ["Si", 0.0003, 0.3339, 0.0541], ["C", 0.1667, 0.5, 0.0677], ["C", 0.3333, 0.8333, 0.0677], ["C", 0.1667, 1.0, 0.0677], ["C", 0.3333, 0.3333, 0.0677], ["C", 0.5, 0.6667, 0.0677], ["C", 0.5, 0.1667, 0.0677], ["C", 0.6667, 0.5, 0.0677], ["C", 0.8333, 0.8333, 0.0677], ["C", 0.6667, 1.0, 0.0677], ["C", 0.8333, 0.3333, 0.0677], ["C", 0.0, 0.6667, 0.0677], ["C", 0.0, 0.1667, 0.0677], ["Si", 0.1667, 0.5, 0.1085], ["Si", 0.3333, 0.8333, 0.1085], ["Si", 0.1667, 1.0, 0.1085], ["Si", 0.3333, 0.3333, 0.1085], ["Si", 0.5, 0.6667, 0.1085], ["Si", 0.5, 0.1667, 0.1085], ["Si", 0.6667, 0.5, 0.1085], ["Si", 0.8333, 0.8333, 0.1085], ["Si", 0.6667, 1.0, 0.1085], ["Si", 0.8333, 0.3333, 0.1085], ["Si", 0.0, 0.6667, 0.1085], ["Si", 0.0, 0.1667, 0.1085], ["C", 0.1667, 0.6667, 0.122], ["C", 0.3333, 0.0, 0.122], ["C", 0.1667, 0.1667, 0.122], ["C", 0.3333, 0.5, 0.122], ["C", 0.5, 0.8333, 0.122], ["C", 0.5, 0.3333, 0.122], ["C", 0.6667, 0.6667, 0.122], ["C", 0.8333, 0.0, 0.122], ["C", 0.6667, 0.1667, 0.122], ["C", 0.8333, 0.5, 0.122], ["C", 0.0, 0.8333, 0.122], ["C", 0.0, 0.3333, 0.122], ["Si", 0.1667, 0.6667, 0.1627], ["Si", 0.3333, 0.0, 0.1627], ["Si", 0.1667, 0.1667, 0.1627], ["Si", 0.3333, 0.5, 0.1627], ["Si", 0.5, 0.8333, 0.1627], ["Si", 0.5, 0.3333, 0.1627], ["Si", 0.6667, 0.6667, 0.1627], ["Si", 0.8333, 0.0, 0.1627], ["Si", 0.6667, 0.1667, 0.1627], ["Si", 0.8333, 0.5, 0.1627], ["Si", 0.0, 0.8333, 0.1627], ["Si", 0.0, 0.3333, 0.1627], ["C", 1.0, 0.5, 0.1761], ["C", 0.1667, 0.8333, 0.1761], ["C", 0.0, 0.0, 0.1761], ["C", 0.1667, 0.3333, 0.1761], ["C", 0.3333, 0.6667, 0.1761], ["C", 0.3333, 0.1667, 0.1761], ["C", 0.5, 0.5, 0.1761], ["C", 0.6667, 0.8333, 0.1761], ["C", 0.5, 1.0, 0.1761], ["C", 0.6667, 0.3333, 0.1761], ["C", 0.8333, 0.6667, 0.1761], ["C", 0.8333, 0.1667, 0.1761], ["Si", 1.0, 0.5, 0.2169], ["Si", 0.1667, 0.8333, 0.2169], ["Si", 0.0, 0.0, 0.2169], ["Si", 0.1667, 0.3333, 0.2169], ["Si", 0.3333, 0.6667, 0.2169], ["Si", 0.3333, 0.1667, 0.2169], ["Si", 0.5, 0.5, 0.2169], ["Si", 0.6667, 0.8333, 0.2169], ["Si", 0.5, 1.0, 0.2169], ["Si", 0.6667, 0.3333, 0.2169], ["Si", 0.8333, 0.6667, 0.2169], ["Si", 0.8333, 0.1667, 0.2169], ["C", 0.1667, 0.6667, 0.2305], ["C", 0.3333, 0.0, 0.2305], ["C", 0.1667, 0.1667, 0.2305], ["C", 0.3333, 0.5, 0.2305], ["C", 0.5, 0.8333, 0.2305], ["C", 0.5, 0.3333, 0.2305], ["C", 0.6667, 0.6667, 0.2305], ["C", 0.8333, 0.0, 0.2305], ["C", 0.6667, 0.1667, 0.2305], ["C", 0.8333, 0.5, 0.2305], ["C", 0.0, 0.8333, 0.2305], ["C", 0.0, 0.3333, 0.2305], ["H", 0.1667, 0.6667, 0.2535], ["H", 0.3333, 0.0, 0.2535], ["H", 0.1667, 0.1667, 0.2535], ["H", 0.3333, 0.5, 0.2535], ["H", 0.5, 0.8333, 0.2535], ["H", 0.5, 0.3333, 0.2535], ["H", 0.6667, 0.6667, 0.2535], ["H", 0.8333, 0.0, 0.2535], ["H", 0.6667, 0.1667, 0.2535], ["H", 0.8333, 0.5, 0.2535], ["H", 0.0, 0.8333, 0.2535], ["H", 0.0, 0.3333, 0.2535], ["O", 0.3383, 0.6785, 0.9633], ["O", 0.0038, 0.1777, 0.9191], ["Y", 0.0227, 0.3706, 0.7716], ["Sc", 0.945, 0.6188, 0.7083], ["O", 0.6705, 0.1613, 0.674], ["O", 0.6496, 0.2701, 0.7668], ["Sc", 0.5939, 0.7101, 0.7112], ["Y", 0.1463, 0.4754, 0.7032], ["Sc", 0.6526, 0.6689, 0.8133], ["Sc", 0.473, 0.6374, 0.6506], ["Sc", 0.6185, 0.8081, 0.8868], ["O", 0.1553, 0.1573, 0.6854], ["Y", 0.7485, 0.2467, 0.7192], ["O", 0.6594, 0.6551, 0.6743], ["O", 0.1954, 0.6994, 0.8336], ["O", 0.6833, 0.8444, 0.9651], ["O", 0.6476, 0.3217, 0.9649], ["O", 0.7915, 0.8298, 0.9116], ["O", 0.179, 0.8376, 0.9658], ["O", 0.602, 0.0678, 0.8392], ["O", 0.36, 0.1632, 0.7908], ["Sc", 0.8216, 0.0048, 0.9346], ["O", 0.2037, 0.5936, 0.767], ["O", 0.5288, 0.5044, 0.7875], ["Sc", 0.4814, 0.1519, 0.6538], ["Sc", 0.9082, 0.8186, 0.7616], ["Sc", 0.4068, 0.8614, 0.7123], ["O", 0.1662, 0.3431, 0.9641], ["O", 0.3751, 0.2128, 0.7338], ["O", 0.5002, 0.3204, 0.6784], ["O", 0.5011, 0.7285, 0.8011], ["O", 0.3458, 0.1607, 0.6261], ["O", 0.499, 0.5097, 0.9649], ["Sc", 0.2729, 0.7934, 0.6526], ["Sc", 0.5979, 0.1193, 0.8801], ["Sc", 0.6716, 0.9913, 0.6546], ["O", 0.9705, 0.2928, 0.6811], ["O", 0.1531, 0.826, 0.6263], ["O", 0.2148, 0.3623, 0.7873], ["Sc", 0.0398, 0.1803, 0.652], ["Y", 0.4305, 0.8423, 0.8295], ["Sc", 0.0063, 0.3469, 0.937], ["O", 0.3382, 0.3315, 0.9198], ["O", 0.5083, 0.5016, 0.6256], ["O", 0.8492, 0.1579, 0.7494], ["O", 0.0246, 0.7465, 0.788], ["O", 0.6626, 0.8275, 0.6265], ["O", 0.8169, 0.6464, 0.6259], ["Y", 0.6481, 0.9244, 0.7653], ["Y", 0.7347, 0.5439, 0.8718], ["O", 0.8151, 0.6252, 0.7396], ["O", 0.1623, 0.3183, 0.7314], ["Sc", 0.1623, 0.6524, 0.8776], ["O", 0.3557, 0.9745, 0.6793], ["O", 0.1682, 0.7773, 0.9106], ["O", 0.8416, 0.1759, 0.9643], ["O", 0.1669, 0.3308, 0.6256], ["Y", 0.6086, 0.4434, 0.7529], ["Y", 0.8777, 0.8271, 0.6557], ["O", 0.85, 0.6796, 0.9646], ["Sc", 0.6542, 0.4833, 0.6545], ["O", 0.4231, 0.9296, 0.7878], ["O", 0.7536, 0.5393, 0.8237], ["O", 0.9917, 0.8185, 0.6938], ["Y", 0.672, 0.2905, 0.817], ["Y", 0.1988, 0.9965, 0.7065], ["Sc", 0.2351, 0.2077, 0.7676], ["O", 0.334, 0.6743, 0.6262], ["O", 0.9606, 0.5992, 0.8681], ["O", 0.6716, 0.0087, 0.9068], ["Sc", 0.3797, 0.5602, 0.7709], ["Y", 0.3927, 0.8737, 0.925], ["O", 0.8382, 0.164, 0.6266], ["O", 0.514, 0.815, 0.6794], ["O", 0.4671, 0.1035, 0.9146], ["O", 0.6642, 0.4985, 0.9169], ["Sc", 0.2168, 0.7778, 0.7752], ["O", 0.1806, 0.69, 0.6912], ["O", 0.8457, 0.0006, 0.6745], ["O", 0.0028, 0.0074, 0.6255], ["O", 0.2683, 0.8955, 0.7395], ["O", 0.4144, 0.8197, 0.8795], ["O", 0.1567, 0.505, 0.9122], ["O", 0.4964, 0.9887, 0.6274], ["O", 0.4675, 0.7497, 0.7397], ["Sc", 0.5096, 0.3, 0.9328], ["O", 0.332, 0.1723, 0.9648], ["O", 0.3434, 0.5073, 0.6812], ["O", 0.6536, 0.3132, 0.866], ["O", 0.8124, 0.4692, 0.6806], ["Sc", 0.3364, 0.5126, 0.9338], ["O", 0.7901, 0.8434, 0.7909], ["Y", 0.956, 0.091, 0.7173], ["Sc", 0.3497, 0.3425, 0.7017], ["Sc", 0.0262, 0.6896, 0.9418], ["O", 0.0022, 0.0125, 0.9644], ["O", 0.9062, 0.3986, 0.8091], ["Sc", 0.1698, 0.1715, 0.9385], ["O", 0.995, 0.4905, 0.6262], ["O", 0.505, 0.6773, 0.9177], ["O", 0.7651, 0.8664, 0.733], ["O", 0.641, 0.6899, 0.8566], ["O", 0.0703, 0.0176, 0.7477], ["O", 0.9573, 0.4538, 0.7306], ["O", 0.6665, 0.3271, 0.627], ["Sc", 0.4418, 0.0925, 0.7613], ["Sc", 0.6755, 0.6648, 0.9388], ["O", 0.564, 0.0349, 0.7321], ["Sc", 0.9734, 0.6028, 0.8216], ["Sc", 0.8514, 0.3411, 0.652], ["O", 0.4779, 0.5134, 0.7307], ["O", 0.9994, 0.5083, 0.9642]]}, "structure_after_r2scan": {"lattice_angstrom": [[9.228, 5.328, 0.0], [-9.228, 5.328, 0.0], [0.0, 0.0, 46.431]], "sites_fractional": [["Si", 0.9995, 0.4967, 0.5909], ["Si", 0.163, 0.8303, 0.5906], ["Si", 0.0015, 0.9999, 0.5898], ["Si", 0.167, 0.3315, 0.5904], ["Si", 0.3314, 0.6649, 0.59], ["Si", 0.3336, 0.1629, 0.591], ["Si", 0.4999, 0.4967, 0.5898], ["Si", 0.666, 0.8296, 0.5904], ["Si", 0.4975, 0.9948, 0.5908], ["Si", 0.666, 0.3301, 0.5903], ["Si", 0.8299, 0.6602, 0.5903], ["Si", 0.8349, 0.1646, 0.5902], ["C", 0.1651, 0.6644, 0.577], ["C", 0.3319, 0.9958, 0.577], ["C", 0.1682, 0.1652, 0.5768], ["C", 0.3335, 0.499, 0.5771], ["C", 0.4998, 0.8307, 0.5769], ["C", 0.5001, 0.3307, 0.5769], ["C", 0.6659, 0.6642, 0.5765], ["C", 0.8326, 0.9975, 0.577], ["C", 0.6657, 0.1631, 0.5776], ["C", 0.8324, 0.4961, 0.5768], ["C", 0.997, 0.8301, 0.5772], ["C", 0.9998, 0.331, 0.5767], ["Si", 0.1663, 0.6662, 0.5363], ["Si", 0.333, 0.999, 0.5364], ["Si", 0.1671, 0.1664, 0.5363], ["Si", 0.3333, 0.4998, 0.5363], ["Si", 0.4999, 0.833, 0.5362], ["Si", 0.5001, 0.3329, 0.5362], ["Si", 0.6666, 0.6664, 0.5361], ["Si", 0.8331, 0.9996, 0.5362], ["Si", 0.6663, 0.166, 0.5364], ["Si", 0.833, 0.4992, 0.5362], ["Si", 0.9994, 0.8327, 0.5363], ["Si", 0.9998, 0.3328, 0.5362], ["C", 0.1667, 0.5, 0.5225], ["C", 0.3333, 0.8333, 0.5225], ["C", 0.1667, 1.0, 0.5225], ["C", 0.3333, 0.3333, 0.5225], ["C", 0.5, 0.6667, 0.5225], ["C", 0.5, 0.1667, 0.5225], ["C", 0.6667, 0.5, 0.5225], ["C", 0.8333, 0.8333, 0.5225], ["C", 0.6667, 1.0, 0.5225], ["C", 0.8333, 0.3333, 0.5225], ["C", 0.0, 0.6667, 0.5225], ["C", 0.0, 0.1667, 0.5225], ["Si", 0.1667, 0.5, 0.4818], ["Si", 0.3333, 0.8333, 0.4818], ["Si", 0.1667, 1.0, 0.4818], ["Si", 0.3333, 0.3333, 0.4818], ["Si", 0.5, 0.6667, 0.4818], ["Si", 0.5, 0.1667, 0.4818], ["Si", 0.6667, 0.5, 0.4818], ["Si", 0.8333, 0.8333, 0.4818], ["Si", 0.6667, 1.0, 0.4818], ["Si", 0.8333, 0.3333, 0.4818], ["Si", 0.0, 0.6667, 0.4818], ["Si", 0.0, 0.1667, 0.4818], ["C", 0.1667, 0.6667, 0.4682], ["C", 0.3333, 0.0, 0.4682], ["C", 0.1667, 0.1667, 0.4682], ["C", 0.3333, 0.5, 0.4682], ["C", 0.5, 0.8333, 0.4682], ["C", 0.5, 0.3333, 0.4682], ["C", 0.6667, 0.6667, 0.4682], ["C", 0.8333, 0.0, 0.4682], ["C", 0.6667, 0.1667, 0.4682], ["C", 0.8333, 0.5, 0.4682], ["C", 0.0, 0.8333, 0.4682], ["C", 0.0, 0.3333, 0.4682], ["Si", 0.1667, 0.6667, 0.4275], ["Si", 0.3333, 0.0, 0.4275], ["Si", 0.1667, 0.1667, 0.4275], ["Si", 0.3333, 0.5, 0.4275], ["Si", 0.5, 0.8333, 0.4275], ["Si", 0.5, 0.3333, 0.4275], ["Si", 0.6667, 0.6667, 0.4275], ["Si", 0.8333, 0.0, 0.4275], ["Si", 0.6667, 0.1667, 0.4275], ["Si", 0.8333, 0.5, 0.4275], ["Si", 0.0, 0.8333, 0.4275], ["Si", 0.0, 0.3333, 0.4275], ["C", 1.0, 0.5, 0.4141], ["C", 0.1667, 0.8333, 0.4141], ["C", 0.0, 0.0, 0.4141], ["C", 0.1667, 0.3333, 0.4141], ["C", 0.3333, 0.6667, 0.4141], ["C", 0.3333, 0.1667, 0.4141], ["C", 0.5, 0.5, 0.4141], ["C", 0.6667, 0.8333, 0.4141], ["C", 0.5, 1.0, 0.4141], ["C", 0.6667, 0.3333, 0.4141], ["C", 0.8333, 0.6667, 0.4141], ["C", 0.8333, 0.1667, 0.4141], ["Si", 1.0, 0.5, 0.3733], ["Si", 0.1667, 0.8333, 0.3733], ["Si", 0.0, 0.0, 0.3733], ["Si", 0.1667, 0.3333, 0.3733], ["Si", 0.3333, 0.6667, 0.3733], ["Si", 0.3333, 0.1667, 0.3733], ["Si", 0.5, 0.5, 0.3733], ["Si", 0.6667, 0.8333, 0.3733], ["Si", 0.5, 1.0, 0.3733], ["Si", 0.6667, 0.3333, 0.3733], ["Si", 0.8333, 0.6667, 0.3733], ["Si", 0.8333, 0.1667, 0.3733], ["C", 0.1667, 0.6667, 0.3597], ["C", 0.3333, 0.0, 0.3597], ["C", 0.1667, 0.1667, 0.3597], ["C", 0.3333, 0.5, 0.3597], ["C", 0.5, 0.8333, 0.3597], ["C", 0.5, 0.3333, 0.3597], ["C", 0.6667, 0.6667, 0.3597], ["C", 0.8333, 0.0, 0.3597], ["C", 0.6667, 0.1667, 0.3597], ["C", 0.8333, 0.5, 0.3597], ["C", 0.0, 0.8333, 0.3597], ["C", 0.0, 0.3333, 0.3597], ["H", 0.1667, 0.6667, 0.3367], ["H", 0.3333, 0.0, 0.3367], ["H", 0.1667, 0.1667, 0.3367], ["H", 0.3333, 0.5, 0.3367], ["H", 0.5, 0.8333, 0.3367], ["H", 0.5, 0.3333, 0.3367], ["H", 0.6667, 0.6667, 0.3367], ["H", 0.8333, 0.0, 0.3367], ["H", 0.6667, 0.1667, 0.3367], ["H", 0.8333, 0.5, 0.3367], ["H", 0.0, 0.8333, 0.3367], ["H", 0.0, 0.3333, 0.3367], ["Si", 0.9981, 0.502, 0.9997], ["Si", 0.1679, 0.8346, 0.0003], ["Si", 0.9997, 0.0019, 0.999], ["Si", 0.1662, 0.3364, 1.0], ["Si", 0.3312, 0.6688, 0.9979], ["Si", 0.334, 0.172, 0.9995], ["Si", 0.4987, 0.5018, 0.9995], ["Si", 0.6709, 0.8371, 0.9995], ["Si", 0.5019, 0.0032, 0.0078], ["Si", 0.6625, 0.3345, 0.9986], ["Si", 0.8356, 0.6696, 0.9997], ["Si", 0.8346, 0.1681, 0.9991], ["C", 0.1665, 0.6677, 0.0133], ["C", 0.334, 0.0034, 0.0133], ["C", 0.1663, 0.169, 0.0131], ["C", 0.3327, 0.5034, 0.0128], ["C", 0.5002, 0.8341, 0.0128], ["C", 0.499, 0.3358, 0.0136], ["C", 0.6674, 0.6686, 0.013], ["C", 0.8343, 0.0027, 0.0135], ["C", 0.669, 0.1701, 0.0134], ["C", 0.8315, 0.5004, 0.0129], ["C", 0.0019, 0.8366, 0.0133], ["C", 0.9995, 0.3356, 0.013], ["Si", 0.166, 0.6658, 0.0539], ["Si", 0.3328, 0.0006, 0.055], ["Si", 0.1666, 0.1675, 0.0538], ["Si", 0.3326, 0.5003, 0.0537], ["Si", 0.4999, 0.8326, 0.0547], ["Si", 0.4998, 0.3344, 0.0539], ["Si", 0.6673, 0.6668, 0.0538], ["Si", 0.8341, 0.0005, 0.0539], ["Si", 0.6678, 0.1678, 0.0548], ["Si", 0.8327, 0.5002, 0.0537], ["Si", 0.9998, 0.8335, 0.0539], ["Si", 0.0001, 0.3336, 0.0539], ["C", 0.1667, 0.5, 0.0677], ["C", 0.3333, 0.8333, 0.0677], ["C", 0.1667, 1.0, 0.0677], ["C", 0.3333, 0.3333, 0.0677], ["C", 0.5, 0.6667, 0.0677], ["C", 0.5, 0.1667, 0.0677], ["C", 0.6667, 0.5, 0.0677], ["C", 0.8333, 0.8333, 0.0677], ["C", 0.6667, 1.0, 0.0677], ["C", 0.8333, 0.3333, 0.0677], ["C", 0.0, 0.6667, 0.0677], ["C", 0.0, 0.1667, 0.0677], ["Si", 0.1667, 0.5, 0.1085], ["Si", 0.3333, 0.8333, 0.1085], ["Si", 0.1667, 1.0, 0.1085], ["Si", 0.3333, 0.3333, 0.1085], ["Si", 0.5, 0.6667, 0.1085], ["Si", 0.5, 0.1667, 0.1085], ["Si", 0.6667, 0.5, 0.1085], ["Si", 0.8333, 0.8333, 0.1085], ["Si", 0.6667, 1.0, 0.1085], ["Si", 0.8333, 0.3333, 0.1085], ["Si", 0.0, 0.6667, 0.1085], ["Si", 0.0, 0.1667, 0.1085], ["C", 0.1667, 0.6667, 0.122], ["C", 0.3333, 0.0, 0.122], ["C", 0.1667, 0.1667, 0.122], ["C", 0.3333, 0.5, 0.122], ["C", 0.5, 0.8333, 0.122], ["C", 0.5, 0.3333, 0.122], ["C", 0.6667, 0.6667, 0.122], ["C", 0.8333, 0.0, 0.122], ["C", 0.6667, 0.1667, 0.122], ["C", 0.8333, 0.5, 0.122], ["C", 0.0, 0.8333, 0.122], ["C", 0.0, 0.3333, 0.122], ["Si", 0.1667, 0.6667, 0.1627], ["Si", 0.3333, 0.0, 0.1627], ["Si", 0.1667, 0.1667, 0.1627], ["Si", 0.3333, 0.5, 0.1627], ["Si", 0.5, 0.8333, 0.1627], ["Si", 0.5, 0.3333, 0.1627], ["Si", 0.6667, 0.6667, 0.1627], ["Si", 0.8333, 0.0, 0.1627], ["Si", 0.6667, 0.1667, 0.1627], ["Si", 0.8333, 0.5, 0.1627], ["Si", 0.0, 0.8333, 0.1627], ["Si", 0.0, 0.3333, 0.1627], ["C", 1.0, 0.5, 0.1761], ["C", 0.1667, 0.8333, 0.1761], ["C", 0.0, 0.0, 0.1761], ["C", 0.1667, 0.3333, 0.1761], ["C", 0.3333, 0.6667, 0.1761], ["C", 0.3333, 0.1667, 0.1761], ["C", 0.5, 0.5, 0.1761], ["C", 0.6667, 0.8333, 0.1761], ["C", 0.5, 1.0, 0.1761], ["C", 0.6667, 0.3333, 0.1761], ["C", 0.8333, 0.6667, 0.1761], ["C", 0.8333, 0.1667, 0.1761], ["Si", 1.0, 0.5, 0.2169], ["Si", 0.1667, 0.8333, 0.2169], ["Si", 0.0, 0.0, 0.2169], ["Si", 0.1667, 0.3333, 0.2169], ["Si", 0.3333, 0.6667, 0.2169], ["Si", 0.3333, 0.1667, 0.2169], ["Si", 0.5, 0.5, 0.2169], ["Si", 0.6667, 0.8333, 0.2169], ["Si", 0.5, 1.0, 0.2169], ["Si", 0.6667, 0.3333, 0.2169], ["Si", 0.8333, 0.6667, 0.2169], ["Si", 0.8333, 0.1667, 0.2169], ["C", 0.1667, 0.6667, 0.2305], ["C", 0.3333, 0.0, 0.2305], ["C", 0.1667, 0.1667, 0.2305], ["C", 0.3333, 0.5, 0.2305], ["C", 0.5, 0.8333, 0.2305], ["C", 0.5, 0.3333, 0.2305], ["C", 0.6667, 0.6667, 0.2305], ["C", 0.8333, 0.0, 0.2305], ["C", 0.6667, 0.1667, 0.2305], ["C", 0.8333, 0.5, 0.2305], ["C", 0.0, 0.8333, 0.2305], ["C", 0.0, 0.3333, 0.2305], ["H", 0.1667, 0.6667, 0.2535], ["H", 0.3333, 0.0, 0.2535], ["H", 0.1667, 0.1667, 0.2535], ["H", 0.3333, 0.5, 0.2535], ["H", 0.5, 0.8333, 0.2535], ["H", 0.5, 0.3333, 0.2535], ["H", 0.6667, 0.6667, 0.2535], ["H", 0.8333, 0.0, 0.2535], ["H", 0.6667, 0.1667, 0.2535], ["H", 0.8333, 0.5, 0.2535], ["H", 0.0, 0.8333, 0.2535], ["H", 0.0, 0.3333, 0.2535], ["O", 0.3365, 0.6773, 0.9629], ["O", 0.9996, 0.1741, 0.9188], ["Y", 0.0148, 0.366, 0.7719], ["Sc", 0.9393, 0.6133, 0.7087], ["O", 0.6707, 0.1601, 0.6735], ["O", 0.6562, 0.2664, 0.7633], ["Sc", 0.5943, 0.6994, 0.7118], ["Y", 0.1473, 0.4737, 0.7046], ["Sc", 0.6517, 0.6785, 0.8138], ["Sc", 0.4725, 0.635, 0.6506], ["Sc", 0.6126, 0.8063, 0.8871], ["O", 0.1547, 0.1521, 0.6846], ["Y", 0.7486, 0.2444, 0.7188], ["O", 0.6587, 0.6533, 0.674], ["O", 0.1841, 0.689, 0.8337], ["O", 0.677, 0.8405, 0.9646], ["O", 0.6464, 0.3179, 0.9645], ["O", 0.7864, 0.8269, 0.9116], ["O", 0.1775, 0.8357, 0.9652], ["O", 0.5879, 0.0667, 0.8391], ["O", 0.4089, 0.2124, 0.7886], ["Sc", 0.8167, 0.0016, 0.9347], ["O", 0.1992, 0.5895, 0.7653], ["O", 0.5284, 0.5206, 0.7878], ["Sc", 0.4807, 0.1491, 0.653], ["Sc", 0.9043, 0.815, 0.7609], ["Sc", 0.4061, 0.8551, 0.7116], ["O", 0.1625, 0.3393, 0.9637], ["O", 0.3689, 0.2004, 0.7323], ["O", 0.4991, 0.3185, 0.6772], ["O", 0.5031, 0.7426, 0.8008], ["O", 0.3454, 0.1589, 0.6255], ["O", 0.4952, 0.5036, 0.9643], ["Sc", 0.2709, 0.7883, 0.6522], ["Sc", 0.5908, 0.1176, 0.8803], ["Sc", 0.6708, 0.9892, 0.6541], ["O", 0.9732, 0.2936, 0.6814], ["O", 0.1551, 0.825, 0.6259], ["O", 0.2119, 0.3613, 0.7864], ["Sc", 0.0392, 0.1788, 0.6515], ["Y", 0.4194, 0.8417, 0.8296], ["Sc", 0.0005, 0.3416, 0.9373], ["O", 0.3328, 0.327, 0.9193], ["O", 0.5076, 0.5005, 0.6253], ["O", 0.851, 0.1545, 0.749], ["O", 0.0148, 0.7369, 0.787], ["O", 0.6628, 0.8262, 0.6262], ["O", 0.8166, 0.6467, 0.6255], ["Y", 0.654, 0.9251, 0.7644], ["Y", 0.7248, 0.5395, 0.8716], ["O", 0.8025, 0.619, 0.739], ["O", 0.1642, 0.3094, 0.7312], ["Sc", 0.1505, 0.6424, 0.8773], ["O", 0.3555, 0.9703, 0.6787], ["O", 0.1592, 0.7698, 0.9101], ["O", 0.8374, 0.1729, 0.964], ["O", 0.1648, 0.3294, 0.6252], ["Y", 0.6014, 0.4368, 0.7557], ["Y", 0.8775, 0.8257, 0.6556], ["O", 0.8469, 0.6769, 0.9643], ["Sc", 0.6548, 0.4818, 0.6537], ["O", 0.4011, 0.932, 0.7893], ["O", 0.743, 0.5362, 0.8231], ["O", 0.9889, 0.8148, 0.6944], ["Y", 0.6481, 0.2819, 0.8164], ["Y", 0.199, 0.9915, 0.7059], ["Sc", 0.2395, 0.214, 0.7661], ["O", 0.3347, 0.6726, 0.6258], ["O", 0.9491, 0.5893, 0.8679], ["O", 0.668, 0.0074, 0.9066], ["Sc", 0.3797, 0.5654, 0.7708], ["Y", 0.3835, 0.8696, 0.925], ["O", 0.8376, 0.1629, 0.6263], ["O", 0.5132, 0.8115, 0.6789], ["O", 0.4602, 0.0995, 0.9147], ["O", 0.6603, 0.4948, 0.9169], ["Sc", 0.2078, 0.7719, 0.7744], ["O", 0.1806, 0.686, 0.6911], ["O", 0.8463, 0.0005, 0.6741], ["O", 0.0009, 0.0052, 0.6252], ["O", 0.2672, 0.8898, 0.7388], ["O", 0.4076, 0.8166, 0.8797], ["O", 0.1496, 0.4978, 0.9119], ["O", 0.4975, 0.9882, 0.6268], ["O", 0.4693, 0.745, 0.7395], ["Sc", 0.5047, 0.2982, 0.9334], ["O", 0.3287, 0.1706, 0.9646], ["O", 0.3441, 0.5058, 0.6818], ["O", 0.6398, 0.3091, 0.8654], ["O", 0.8127, 0.4686, 0.6801], ["Sc", 0.3307, 0.5081, 0.9339], ["O", 0.7916, 0.8468, 0.7903], ["Y", 0.9594, 0.0886, 0.7169], ["Sc", 0.3489, 0.3364, 0.7007], ["Sc", 0.0218, 0.6858, 0.9421], ["O", 0.9989, 0.0089, 0.9639], ["O", 0.8904, 0.392, 0.808], ["Sc", 0.1654, 0.1676, 0.9382], ["O", 0.9934, 0.4888, 0.6257], ["O", 0.4992, 0.6688, 0.9171], ["O", 0.7663, 0.8644, 0.7324], ["O", 0.6382, 0.6914, 0.8569], ["O", 0.073, 0.0157, 0.7486], ["O", 0.9556, 0.4511, 0.7307], ["O", 0.6665, 0.3258, 0.6266], ["Sc", 0.4439, 0.0908, 0.7597], ["Sc", 0.671, 0.6615, 0.9388], ["O", 0.5624, 0.0286, 0.7319], ["Sc", 0.9603, 0.5937, 0.8213], ["Sc", 0.8526, 0.34, 0.6518], ["O", 0.4726, 0.5021, 0.7314], ["O", 0.9981, 0.5065, 0.9639]]}, "definitions": "The barrier for holes is the channel's valence edge less the insulator's, and that for electrons is the insulator's conduction edge less the channel's. By our own rule, the glass's valence edge passes over one filled level for every 20 anions, which in oxides usually puts it 0.2 to 0.7 eV under the highest, and with nitrogen can put it further. Its conduction edge passes over up to as many empty levels that are spread over fewer than ten atoms.", "run_times": ["r²SCAN and HSE06 on the channel's crystal (8 atoms): 8 s on 16 vCPUs (Intel Xeon).", "melt, quench and vibrations of the glass with PET-MAD, 6 runs (100 atoms): 2,417 to 2,823 s each on 4 vCPUs (AMD EPYC).", "r²SCAN relaxation of the glass in the DFT code, 6 runs (100 atoms): 148 to 355 s each on 16 vCPUs (AMD EPYC, Intel Xeon).", "levels of the glass in the DFT code, once with HSE06 and twice with dielectric-dependent PBE0, 6 runs (100 atoms): 226 to 537 s each on 16 vCPUs (AMD EPYC, Intel Xeon).", "melt and quench of the insulator on the channel with PET-MAD, 10 runs (280 atoms): 1,097 to 1,661 s each on 16 vCPUs (AMD EPYC).", "r²SCAN relaxation of the stack in the DFT code, 10 runs (376 atoms): 222 to 621 s each on 16 vCPUs (AMD EPYC, Intel Xeon)."]}